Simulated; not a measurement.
{"formula": "Fe3Co2Al3", "space_group": "R3m", "property": "magnetic moments under pressure", "method": {"name": "r²SCAN, from cells of slightly less and more volume with the shape and atoms relaxed, at 0 K", "program": "dft", "known_error": "In our tests of r²SCAN on three strongly magnetic metals, the net moment's fall with pressure was within 12% of the measured one in two of them, but three times too small in YFe₂, and in 29 crystals whose d ln m/d ln V was 1 or more, another meta-GGA found no magnetic order in half, and typically differed by a factor of two in the rest."}, "notes": ["The remaining notes are on the crystal's structure and ground state.", "r²SCAN puts the magnetic metals Cr, Fe and Co too low in energy beside many of their compounds, so one that has been made can seem unstable, most of all where that element is among its competing phases.", "r²SCAN can give a metal moments that are too large, or that the real one lacks, and can choose the wrong order."], "caution": "Some of these results are doubtful; see the notes after them.", "structure": {"cell": {"a": 4.007, "c": 19.933}, "sites": [["Fe", "3a", 0, 0, 0], ["Fe", "3a", 0, 0, 0.1225], ["Fe", "3a", 0, 0, 0.4993], ["Co", "3a", 0, 0, 0.2474], ["Co", "3a", 0, 0, 0.7512], ["Al", "3a", 0, 0, 0.3738], ["Al", "3a", 0, 0, 0.6271], ["Al", "3a", 0, 0, 0.8748]], "relaxed_in": "r²SCAN", "starting_structure": "a calculated one from the Alexandria database"}, "values": {"log_moment_slope_with_log_volume": 2.17, "hydrostatic_bulk_modulus_GPa": 156}, "ground_state": {"method": "r²SCAN", "program": "dft", "energy_above_hull_meV_per_atom": 112, "magnetic_order": "antiferromagnetic"}, "notes_on_the_results": {"notes": ["With 2% less and more volume (steps of 0.02 in ln V), and the shape and atoms relaxed, in the same magnetic order, the pressure changes by +3.27 and −2.95 GPa, which is a bulk modulus of 156 GPa. Each 1% of volume changes a by 0.33% and c by 0.35%.", "The integral of the spin density's size, which is 1.05 μB per atom, changes by −4.16% when squeezed and by +4.53% when stretched, so d ln m/d ln V is 2.17.", "Its elastic constants give a hydrostatic bulk modulus of 164 GPa instead, so the modulus and any slopes are rough.", "The remaining notes are on the crystal's structure and ground state.", "Against the structure on which the magnetic orders were first compared, the lowest one's relaxation shifts atoms by up to 0.04 Å."]}, "run_times": {"this_property": ["r²SCAN relaxation in a fixed cell, 5 runs (16 atoms, 432 k-points, spin-polarised): from 44 s (2 steps) to 93 s (4 steps) on 16 vCPUs (AMD EPYC), summing to 5.2 min."]}}